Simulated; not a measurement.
{"formula": "Ti3VW", "space_group": "P-1", "property": "electric field gradients and quadrupole couplings", "method": {"name": "r²SCAN", "program": "dft", "known_error": "In our tests on 74 crystals, none a known magnet or with a U, 83 quadrupole couplings lay typically 10% from the measured ones, but small ones can be far off, and in four salts with nearly degenerate d orbitals Fe's Mössbauer splittings were mostly 1.6 to 3 times too large."}, "notes": ["The gradients are for atoms at rest. Vzz is the tensor's principal value of largest size. A coupling is the size of eQVzz/h, for the isotope's tabulated quadrupole moment Q (Stone, IAEA, INDC(NDS)-0833, 2021). A site's number counts its element's sites in the structure's order.", "Spin–orbit coupling is left out, which can move the gradients at and beside W. In our tests it moved some heavy elements' by next to nothing, and Bi's in Bi₂Se₃ by over half.", "We haven't compared a gradient at W with measurement, so the known error doesn't cover it.", "The gradients are those of the magnetic state, whose order, uneven filling of the orbitals or slight distortion can give a site a gradient or an asymmetry that the structure's symmetry forbids. Where it makes a site's atoms differ, the largest is given. An NQR line leaves out the hyperfine field of that order, which would split it.", "The remaining notes are on the crystal's structure and ground state.", "r²SCAN can give a metal moments that are too large, or that the real one lacks, and can choose the wrong order."], "caution": "Some of these results are doubtful; see the notes after them.", "values": {"sites": {"Ti1": {"Vzz_1e21_V_per_m2": -1.68, "asymmetry": 0.92, "isotope": "49Ti", "quadrupole_coupling_size_MHz": 10.0, "highest_NQR_line_MHz": 1.95}, "Ti2": {"Vzz_1e21_V_per_m2": 1.15, "asymmetry": 0.28, "isotope": "49Ti", "quadrupole_coupling_size_MHz": 6.85, "highest_NQR_line_MHz": 1.46}, "Ti3": {"Vzz_1e21_V_per_m2": 1.76, "asymmetry": 0.66, "isotope": "49Ti", "quadrupole_coupling_size_MHz": 10.5, "highest_NQR_line_MHz": 2.15}, "V": {"Vzz_1e21_V_per_m2": 2.78, "asymmetry": 0.52, "Vzz_axis": "at 88° to its shortest bond (to W)", "isotope": "51V", "quadrupole_coupling_size_MHz": 3.49, "highest_NQR_line_MHz": 0.728}, "W": {"Vzz_1e21_V_per_m2": -15.5, "asymmetry": 0.27}}}, "structure": {"cell": {"a": 2.826, "b": 6.88, "c": 8.87, "alpha": 108.22, "beta": 90.03, "gamma": 98.69}, "sites": [["Ti", "2i", 0.129, 0.1114, 0.1616], ["Ti", "2i", 0.3729, 0.7015, 0.5468], ["Ti", "2i", 0.3773, 0.6999, 0.0508], ["V", "2i", 0.1758, 0.1093, 0.6486], ["W", "2i", 0.0191, 0.4926, 0.7482]], "relaxed_in": "r²SCAN", "starting_structure": "a calculated one from the Alexandria database"}, "ground_state": {"method": "r²SCAN", "program": "dft", "energy_above_hull_meV_per_atom": 65, "magnetic_order": "antiferromagnetic"}, "notes_on_the_results": {"notes": ["By Löwdin's projections, V's d orbitals hold 3.94 electrons, and dxy + dx²−y² − (dxz + dyz)/2 − dz² is +0.02, with z along the axis of Vzz. These counts move charge from anions to cations, so they compare only between sites with like neighbours, and to about 0.03 electron. A positive imbalance makes Vzz more positive, but uneven p orbitals, which aren't counted, often outweigh it.", "At Ti1, Ti2, Ti3 and W, a coarser mesh of k-points may change the gradient by up to a quarter, or by 0.04 × 10²¹ V/m² where it is small.", "Where the asymmetry is near 1, Vzz's sign and axis say little."]}, "run_times": {"this_property": ["r²SCAN single point with electric field gradients, 2 runs (20 atoms, spin-polarised): 3.0 min (315 k-points) and 5.4 min (576 k-points) on 16 vCPUs (AMD EPYC).", "r²SCAN single point (20 atoms, 384 k-points, spin-polarised): 6.0 min on 16 vCPUs (AMD EPYC).", "Together these used 3.8 vCPU-hours."]}}